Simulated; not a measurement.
{"formula": "ThCN", "space_group": "C2/m", "property": "electronic permittivity and Born charges", "method": {"name": "HSE06 perturbation theory, with the ions held, on the structure from r²SCAN", "program": "dft", "known_error": "In our tests of HSE06 on 19 crystals without moments, the electronic permittivity was typically 2% from the measured one, and at worst 35% too low."}, "notes": ["The indices and the reflectance, at normal incidence, hold well below the gap and above the vibrations, and the polarisability is by Clausius and Mossotti's relation. A single permittivity is a mean over directions, and the single index and the reflectance follow from the mean electronic permittivity. The principal indices are listed lowest first, and the birefringence is their spread.", "Tensors have x along a and y in the plane of a and b, and a Born tensor is that of the atom at its site's listed position, with a row for each direction of the field.", "The structure's stability wasn't tested in HSE06.", "The values leave out spin–orbit coupling.", "The remaining notes are on the crystal's structure and ground state.", "The gap in r²SCAN is typically 20 to 30% too narrow, by our tests."], "structure": {"cell": {"a": 7.004, "b": 3.966, "c": 7.352, "beta": 94.67}, "sites": [["Th", "4i", 0.1811, 0, 0.1997], ["C", "4i", 0.4647, 0, 0.5756], ["N", "4i", 0.1543, 0, 0.8774]], "relaxed_in": "r²SCAN", "starting_structure": "a calculated one from the Materials Project"}, "values": {"electronic_permittivity": 6.08, "refractive_index": 2.47, "principal_refractive_indices": [2.417, 2.43, 2.548], "birefringence": 0.131, "reflectance_below_the_gap": 0.179, "electronic_polarisability_Å3_per_formula_unit": 7.64, "electronic_permittivity_tensor": [[6.03, 0, -0.24], [0, 5.84, 0], [-0.24, 0, 6.36]], "born_charges_e": [{"site": "Th", "mean": 5.11, "tensor": [[5.33, 0, -0.09], [0, 5.25, 0], [0, 0, 4.74]]}, {"site": "C", "mean": -1.38, "tensor": [[-1.29, 0, 0], [0, -1.31, 0], [0.05, 0, -1.53]]}, {"site": "N", "mean": -3.73, "tensor": [[-4.04, 0, 0.09], [0, -3.94, 0], [-0.06, 0, -3.21]]}]}, "ground_state": {"method": "r²SCAN", "program": "dft", "energy_above_hull_meV_per_atom": 30, "magnetic_order": "none"}, "run_times": {"this_property": ["HSE06 single point (6 atoms, 50 k-points): 8 s on 16 vCPUs (Intel Xeon).", "HSE06 DFPT permittivity and Born charges with their ground state (6 atoms, 50 k-points, further k-points of its own for the field's response): 71 s on 16 vCPUs (Intel Xeon).", "Together these used 21 vCPU-minutes."]}}